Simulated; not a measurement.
{"formula": "Zr2RhIr", "space_group": "Pm", "property": "relaxed structure and formation energy", "method": {"name": "r²SCAN", "program": "dft", "known_error": "On alloys and other crystals with few anions or none in our tests, it missed measured formation enthalpies by 0.05 eV per atom and volumes by 1.5% on average. Its competing phases and elements may have used any of our builds. Put on one zero, their energies agreed within 0.13 meV per atom in nine of ten, but about one magnetic run in fifty ended in another state."}, "notes": ["A learned potential took the relaxation's first steps, and DFT finished it. No distortion of lower symmetry was looked for, except any that an order of spins or orbitals brings, so the crystal may be unstable against one.", "The values with spin–orbit coupling rest on a further run, with no atom moved. All the others leave it out.", "The hull is built from a list of measured and predicted phases of these elements, in the same method. Most of those were relaxed by a learned potential and then loosely by DFT, which in a few left the potential's cell as it was.", "In our tests the cohesive energies of 22 transition metals missed by 0.4 eV per atom on average, and a compound carries its elements' errors in proportion.", "The states at the Fermi level are averaged over about 0.1 eV.", "A label such as Zr1 counts that element's sites, in the structure's order.", "The formation energy is relative to ω-Zr (lower in r²SCAN than its usual form), fcc Rh and fcc Ir."], "structure": {"cell": {"a": 3.178, "b": 4.486, "c": 5.237, "beta": 104.49}, "sites": [["Zr", "1a", 0, 0, 0], ["Zr", "1b", 0.2434, 0.5, 0.5623], ["Rh", "1a", 0.7015, 0, 0.4706], ["Ir", "1b", 0.5439, 0.5, 0.0973]], "relaxed_in": "r²SCAN", "before_relaxation": {"source": "a calculated one from the Alexandria database", "space_group": "Pm", "cell": {"a": 3.174, "b": 4.539, "c": 5.233, "beta": 102.87}, "sites": [["Zr", "1a", 0, 0, 0], ["Zr", "1b", 0.2241, 0.5, 0.5644], ["Rh", "1a", 0.6842, 0, 0.471], ["Ir", "1b", 0.5404, 0.5, 0.0976]]}}, "values": {"formation_energy_eV_per_atom": -0.902, "energy_above_hull_meV_per_atom": 44, "cohesive_energy_eV_per_atom": 6.89, "band_gap_eV": 0.0, "states_at_fermi_level_per_eV_per_atom": 0.63, "unenhanced_sommerfeld_coefficient_mJ_per_K2_per_mol_of_atoms": 1.5, "density_g_per_cm3": 10.97, "volume_Å3_per_atom": 18.07, "magnetic_order": "none", "formation_energy_with_spin_orbit_eV_per_atom": -0.897, "band_gap_with_spin_orbit_eV": 0.0, "states_at_fermi_level_with_spin_orbit_per_eV_per_atom": 0.61, "dimensions_of_bonding": 3, "is_polar": true, "nearest_neighbours_Å": {"Zr–Rh": 2.7, "Zr–Ir": 2.72}, "neighbours": {"Zr1": "3 Rh (1 at 2.70, 1 at 2.85 and 1 at 2.88 Å), 4 Ir (2 at 2.79 and 2 at 2.80 Å) and 8 Zr at 3.18 to 3.65 Å", "Zr2": "3 Ir (1 at 2.72, 1 at 2.83 and 1 at 2.86 Å), 4 Rh (2 at 2.78 and 2 at 2.79 Å) and 8 Zr at 3.18 to 3.65 Å", "Rh": "7 Zr at 2.70 to 2.88 Å, 2 Ir at 2.94 Å and 2 Rh at 3.18 Å", "Ir": "7 Zr at 2.72 to 2.86 Å, 2 Rh at 2.94 Å and 2 Ir at 3.18 Å"}, "lowest_mixture_of_other_formulas": [{"formula": "Zr3RhIr2", "space_group": "Immm", "share_of_atoms": 0.75, "formation_energy_eV_per_atom": -0.968, "structure_is_by_analogy": true}, {"formula": "ZrRh", "space_group": "Pnma", "share_of_atoms": 0.25, "formation_energy_eV_per_atom": -0.871, "structure_is_from": "the Materials Project"}], "energy_above_that_mixture_meV_per_atom": 41}, "notes_on_the_results": {"notes": ["The crystal lies 44 meV per atom above another structure of this formula, one from OQMD in space group Cmcm. That structure has a formation energy of −0.946 eV per atom and 18.2 Å³ per atom, and is listed with 8 atoms in its primitive cell. On its own mesh of k-points, that structure's gap is zero in r²SCAN.", "No lower state came from starting with parallel or opposed spins."]}, "run_times": {"relaxation_and_ground_state": ["The learned potential PET-MAD, first guess at the structure, which DFT may not use (4 atoms): 9 s on 4 vCPUs (Intel Xeon).", "r²SCAN single point, 12 runs: from 11 s (4 atoms, 432 k-points, light settings) to 67 s (8 atoms, 240 k-points, spin-polarised, light settings) on 4 vCPUs (Intel Xeon), summing to 5.5 min.", "r²SCAN relaxation, 2 runs (4 atoms): 7 s (546 k-points, 8 steps) and 50 s (2,880 k-points, 7 steps) on 16 vCPUs.", "r²SCAN single point with band energies (4 atoms, 576 k-points, bands at 834 k-points): 22 s on 16 vCPUs (Intel Xeon).", "r²SCAN single point with density of states (4 atoms, 1,944 k-points): 19 s on 16 vCPUs (Intel Xeon).", "r²SCAN+SOC single point with density of states (4 atoms, 1,944 k-points): 47 s on 16 vCPUs (Intel Xeon).", "Together these used 61 vCPU-minutes."]}}